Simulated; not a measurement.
{"formula": "LaRhPtSn2", "space_group": "P4/nmm", "property": "relaxed structure and formation energy", "method": {"name": "r²SCAN", "program": "dft", "known_error": "On alloys and other crystals with few anions or none in our tests, it missed measured formation enthalpies by 0.05 eV per atom and volumes by 1.5% on average. Its competing phases and elements may have used any of our builds. Put on one zero, their energies agreed within 0.13 meV per atom in nine of ten, but about one magnetic run in fifty ended in another state."}, "notes": ["The values with spin–orbit coupling rest on a further run, with no atom moved. All the others leave it out.", "The hull is built from a list of measured and predicted phases of these elements, in the same method. Most of those were relaxed by a learned potential and then loosely by DFT, which in a few left the potential's cell as it was.", "In our tests the cohesive energies of 22 transition metals missed by 0.4 eV per atom on average, and a compound carries its elements' errors in proportion.", "The states at the Fermi level are averaged over about 0.1 eV.", "A label such as Sn1 counts that element's sites, in the structure's order.", "The formation energy is relative to double hcp La, fcc Rh, fcc Pt and grey Sn.", "Our list of phases has no other structure of this formula, so none was compared.", "r²SCAN puts grey tin, the reference for Sn, about 0.1 eV per atom too far below white tin, the metal (against the real difference in Mehl et al., arXiv:2010.07168). So a metal's formation energy can be about 0.1 eV too high for each Sn atom, as our fit to measured intermetallics also finds, with a wide scatter. That changes its energy above the hull only where elemental Sn is a competing phase."], "values": {"formation_energy_eV_per_atom": -0.921, "energy_above_hull_meV_per_atom": 0, "cohesive_energy_eV_per_atom": 5.24, "band_gap_eV": 0.0, "states_at_fermi_level_per_eV_per_atom": 0.46, "unenhanced_sommerfeld_coefficient_mJ_per_K2_per_mol_of_atoms": 1.08, "density_g_per_cm3": 10.08, "volume_Å3_per_atom": 22.22, "magnetic_order": "none", "formation_energy_with_spin_orbit_eV_per_atom": -0.911, "band_gap_with_spin_orbit_eV": 0.0, "states_at_fermi_level_with_spin_orbit_per_eV_per_atom": 0.45, "dimensions_of_bonding": 3, "is_polar": false, "nearest_neighbours_Å": {"Rh–Sn": 2.63, "Pt–Sn": 2.64, "La–Pt": 3.45}, "neighbours": {"La": "4 Pt at 3.45 Å, 8 Sn (4 at 3.46 and 4 at 3.57 Å) and 4 Rh at 3.51 Å [1 more Sn at 4.04 Å]", "Rh": "4 Sn at 2.63 Å, 4 Rh at 3.19 Å and 4 La at 3.51 Å", "Pt": "5 Sn (1 at 2.64 and 4 at 2.69 Å) and 4 La at 3.45 Å", "Sn1": "4 Pt at 2.69 Å, 4 Sn at 3.19 Å and 4 La at 3.57 Å [distorted cuboctahedron]", "Sn2": "4 Rh at 2.63 Å, 1 Pt at 2.64 Å and 4 La at 3.46 Å [1 more La at 4.04 Å]"}, "lowest_mixture_of_other_formulas": [{"formula": "LaPt2Sn2", "space_group": "P2_1/c", "share_of_atoms": 0.5, "formation_energy_eV_per_atom": -0.991, "structure_is_by_analogy": true}, {"formula": "LaRh2Sn2", "space_group": "P4/nmm", "share_of_atoms": 0.5, "formation_energy_eV_per_atom": -0.813, "structure_is_from": "OQMD"}], "energy_above_that_mixture_meV_per_atom": -18}, "structure": {"origin_choice": 2, "cell": {"a": 4.514, "c": 10.904}, "sites": [["La", "2c", 0.25, 0.25, 0.2461], ["Rh", "2a", 0.75, 0.25, 0], ["Pt", "2c", 0.25, 0.25, 0.6343], ["Sn", "2b", 0.75, 0.25, 0.5], ["Sn", "2c", 0.25, 0.25, 0.876]], "relaxed_in": "r²SCAN", "before_relaxation": {"source": "a calculated one from the Open Quantum Materials Database", "space_group": "P2_1/m", "cell": {"a": 4.525, "b": 4.524, "c": 11.004, "beta": 90.18}, "sites": [["La", "2e", 0.2441, 0.25, 0.2453], ["Rh", "2e", 0.7555, 0.25, 0], ["Pt", "2e", 0.252, 0.25, 0.6356], ["Sn", "2e", 0.2557, 0.25, 0.8751], ["Sn", "2e", 0.7502, 0.25, 0.5]]}}, "notes_on_the_results": {"notes": ["DFT reaches this structure both by itself and after a learned potential has taken the relaxation's first steps. No distortion of lower symmetry was looked for, except any that an order of spins or orbitals brings, so the crystal may be unstable against one.", "The crystal's relaxation began in space group P2_1/m with 10 atoms in the primitive cell, and ended within 0.03 Å of the higher symmetry of space group P4/nmm.", "The relaxed crystal is itself among the listed phases, one from OQMD.", "No lower state came from starting with parallel or opposed spins. The first, coarse run had moments, which died in the relaxation."]}, "run_times": {"relaxation_and_ground_state": ["The learned potential PET-MAD, first guess at the structure, which DFT may not use (10 atoms): 14 s on 4 vCPUs (AMD EPYC).", "r²SCAN single point, 3 runs (10 atoms): from 15 s (144 k-points, light settings) to 18 s (36 k-points, spin-polarised) on 4 vCPUs (AMD EPYC), summing to 51 s.", "r²SCAN single point, 7 runs (spin-polarised, light settings): from 7 s (10 atoms, 144 k-points) to 44 s (20 atoms, 72 k-points) on 16 vCPUs (AMD EPYC), summing to 2.1 min.", "r²SCAN relaxation, 4 runs (10 atoms): from 9 s (72 k-points, 4 steps) to 44 s (168 k-points, spin-polarised, 9 steps) on 16 vCPUs (AMD EPYC), summing to 1.8 min.", "r²SCAN single point with band energies (10 atoms, 196 k-points, bands at 197 k-points): 15 s on 16 vCPUs (AMD EPYC).", "r²SCAN single point with density of states (10 atoms, 96 k-points, 768-point k-mesh for the density of states): 13 s on 16 vCPUs (AMD EPYC).", "r²SCAN+SOC single point with density of states (10 atoms, 96 k-points, 768-point k-mesh for the density of states): 37 s on 16 vCPUs (AMD EPYC).", "Together these used 85 vCPU-minutes."]}}